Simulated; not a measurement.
{"formula": "Sr6P3N", "space_group": "R-3", "property": "band gap under pressure", "method": {"name": "r²SCAN+rVV10, from cells of slightly less and more volume with the shape and atoms relaxed, at 0 K", "program": "dft", "known_error": "In our tests of r²SCAN on nine mostly stiff crystals without moments, the gap's dE/d ln V was on average 1.0 eV from the measured one and its dE/dP 7 meV per GPa, though a soft crystal's error per GPa can be many times that."}, "notes": ["The remaining notes are on the crystal's structure and ground state.", "The gap in r²SCAN+rVV10 is typically 20 to 30% too narrow, by our tests."], "caution": "Some of these results are doubtful; see the notes after them.", "values": {"gap_slope_with_pressure_meV_per_GPa": null, "gap_slope_with_log_volume_eV": null, "least_direct_gap_slope_with_log_volume_eV": 1.64, "hydrostatic_bulk_modulus_GPa": 31.5}, "structure": {"cell": {"a": 12.554, "c": 13.721}, "sites": [["Sr", "18f", 0.0308, 0.1982, 0.4008], ["Sr", "18f", 0.0307, 0.186, 0.8943], ["P", "18f", 0.0477, 0.2708, 0.1898], ["N", "3a", 0, 0, 0], ["N", "3b", 0, 0, 0.5]], "relaxed_in": "r²SCAN+rVV10", "starting_structure": "a calculated one from the Open Quantum Materials Database"}, "ground_state": {"method": "r²SCAN+rVV10", "program": "dft", "energy_above_hull_meV_per_atom": 55, "band_gap_eV": 1.12, "magnetic_order": "none"}, "notes_on_the_results": {"notes": ["With 2% less and more volume (steps of 0.02 in ln V), and the shape and atoms relaxed, the pressure changes by +0.61 and −0.65 GPa, which is a bulk modulus of 31.5 GPa. Each 1% of volume changes a by 0.01% and c by 0.97%.", "The r²SCAN+rVV10 gap changes by −22 meV when squeezed and by +14 meV when stretched. Those make no single slope. The squeezed side alone gives a dE/d ln V of 1.08 eV and the stretched side 0.68, and neither counts as a result.", "The least direct gap changes by −37 meV when squeezed and by +29 meV when stretched, so its dE/d ln V is 1.64 eV and its dE/dP is −52.1 meV per GPa."]}, "run_times": {"this_property": ["r²SCAN+rVV10 relaxation in a fixed cell, 7 runs (20 atoms, 81 k-points): from 17 s to 33 s (both of those: 3 steps) on 16 vCPUs, summing to 2.6 min.", "r²SCAN+rVV10 single point with band energies, 3 runs (20 atoms, 3×3×3 k-mesh, bands at 29 k-points): 11 to 12 s each on 16 vCPUs (AMD EPYC), summing to 35 s.", "Together these used 52 vCPU-minutes."]}}